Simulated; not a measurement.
{"formula": "Zr4GaSi", "space_group": "I422", "property": "surface energy and work function", "of": {"face": "(1 0 0)", "termination": "2 Zr, with GaSi at 1.04 Å beneath it as cut"}, "method": {"name": "r²SCAN on a slab", "program": "dft", "known_error": "In our r²SCAN tests, work functions were 0.2 eV too low on average and up to 0.7 (37 faces of 16 crystals), and five elements' mean surface energies within 21% of measurement; compounds' are untested."}, "notes": ["The surface stress is rough: in our test on one face of a metal, it went from 0.8 to 1.9 N/m with the mesh and the thickness.", "The cut breaks 33.5 Zr–Zr (3.22 to 3.56 Å), 11.2 Zr–Ga (2.85 Å) and 11.2 Zr–Si (2.85 Å) bonds per nm², for the two new faces together.", "The slab is bare and stoichiometric. A learned potential (PET-OMat) chose its cut and starting positions, from which r²SCAN relaxed it. A reconstruction may have been missed, and no other thickness was tried."], "structure": {"cell": {"a": 6.666, "c": 5.371}, "sites": [["Zr", "8j", 0.1556, 0.6556, 0.25], ["Ga", "2a", 0, 0, 0], ["Si", "2b", 0, 0, 0.5]], "relaxed_in": "r²SCAN", "starting_structure": "a calculated one, made by putting other elements into a structure from the Materials Project or the Crystallography Open Database and relaxing it with the learned potential PET-OMat", "slab": {"atoms": 30, "thickness_A": 16.7, "surface_cell": {"a": 5.37, "b": 6.67, "gamma": 90.0}}}, "values": {"surface_energy_J_per_m2": 2.37, "work_function_eV": 2.84, "tensile_surface_stress_averaged_over_directions_N_per_m": 0.2, "outer_atoms_move_out_from_slab_middle_A": {"Zr": -0.16}}, "ground_state": {"method": "r²SCAN", "program": "dft", "energy_above_hull_meV_per_atom": 2, "magnetic_order": "none"}, "notes_on_the_results": {"notes": ["Another cut of this face gives 2.3 J/m²."]}, "run_times": {"this_property": ["The learned potential PET-OMat, first guess at the structure, which DFT may not use (6 atoms): 8 s on 4 vCPUs (Intel Xeon).", "The learned potential PET-OMat, screening and relaxations of candidate slabs, 3 runs (at most 112 atoms): from 27 s (1 face) to 2.5 min (13 faces) on 16 vCPUs (AMD EPYC), summing to 3.5 min.", "r²SCAN relaxation in a fixed cell, 4 runs (cell with vacuum): from 53 s (30 atoms, 42 k-points, 5 steps) to 3.6 min (60 atoms, 21 k-points, 5 steps) on 16 vCPUs (Intel Xeon), summing to 6.3 min.", "r²SCAN single point, 5 runs: from 30 s (12 atoms, 1,100 k-points) to 4.0 min (60 atoms, 55 k-points, cell with vacuum) on 16 vCPUs, summing to 7.8 min.", "r²SCAN single point, 3 runs (6 atoms): from 64 s (1,600 k-points) to 2.3 min (1,980 k-points) on 4 vCPUs (Intel Xeon), summing to 5.2 min.", "Together these used 5.0 vCPU-hours.", "These runs were for 4 cuts of its faces together."]}}